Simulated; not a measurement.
{"formula": "ZnIn2S4", "space_group": "P-42m", "property": "band gap", "method": {"name": "HSE06, without phonons or spin–orbit coupling, but for the values that name the coupling", "program": "dft", "known_error": "In our tests on 150 semiconductors to which it gave 1 to 4 eV, HSE06 missed the measured gap by 0.3 eV on average, and was up to about 1 eV too narrow in ionic ones."}, "caution": "The crystal's structure or ground state is in some doubt; see the notes after the results.", "structure": {"cell": {"a": 5.578, "c": 5.421}, "sites": [["Zn", "1a", 0, 0, 0], ["In", "2f", 0.5, 0, 0.5], ["S", "4n", 0.2555, 0.2555, 0.223]], "relaxed_in": "r²SCAN", "starting_structure": "a calculated one from the Alexandria database"}, "values": {"band_gap_eV": 2.52, "gap_type": "direct", "valence_top_at": "Γ", "conduction_bottom_at": "Γ", "least_direct_gap_eV": 2.52, "band_gap_with_spin_orbit_eV": 2.5}, "measured": ["Measured on ZnIn2S4 (phase not stated): band gap 2.29 eV.", "Measured on ZnIn2S4 (hexagonal, P63mc): band gap 2.4 eV (powder, UV-vis diffuse reflectance).", "Measured on ZnIn2S4 (hexagonal, P63mc): band gap 2.5 eV (powder, 300 K, UV-Vis diffuse reflectance).", "Measured on ZnIn2S4 (phase not stated): band gap 2.2 eV."], "ground_state": {"method": "r²SCAN", "program": "dft", "energy_above_hull_meV_per_atom": 13, "band_gap_eV": 1.95, "magnetic_order": "none"}, "notes_on_the_results": {"notes": ["The gap with spin–orbit coupling is HSE06's, less the 0.02 eV that the coupling takes from the gap in r²SCAN on this structure.", "The remaining notes are on the crystal's structure and ground state.", "Another structure of this formula, one from the Materials Project in space group Fd-3m, lies 13 meV per atom below the crystal."]}, "run_times": {"this_property": ["HSE06 single point with band energies (7 atoms, 54 k-points, bands at 4 k-points): 10 s on 16 vCPUs (Intel Xeon).", "r²SCAN+SOC single point with band energies (7 atoms, 48 k-points, with a search for the band edges over many further k-points): 8 s on 16 vCPUs (AMD EPYC).", "Together these used 4.8 vCPU-minutes.", "Of these, the runs added for a study of the band edges with spin–orbit coupling (methods run: r²SCAN+SOC) used 2.1 vCPU-minutes.", "A calculation may also rest on runs that weren't added for it."]}}